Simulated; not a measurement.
{"formula": "MgGaAlO4", "space_group": "P4_122", "property": "Bader charges", "method": {"name": "r²SCAN, with Bader's analysis of the density", "program": "our DFT code", "known_error": "In our tests on over 100 crystals, our DFT code's and VASP's mean charges of an element differed by 0.01 e in the median, and by about 0.3 e at most, in perchlorates, where our DFT code's match a calculation with all the electrons."}, "notes": ["Sites are numbered by element in the order of the structure's list, and are given only where an element's atoms differ by 0.05 e or more.", "A Bader charge is not an oxidation state: in a salt it's usually smaller, and in an alloy it also counts how the atoms share the space.", "Our own script averages the atoms' charges, and gives any maximum of the density on a bond between two like atoms of a non-metal or metalloid to those atoms.", "The remaining notes are on the crystal's structure and ground state.", "The gap in r²SCAN is typically 20 to 30% too narrow, by our tests."], "caution": "The crystal's structure or ground state is in some doubt; see the notes after the results.", "structure": {"cell": {"a": 5.774, "c": 8.158}, "sites": [["Mg", "4a", 0, 0.2442, 0], ["Ga", "4b", 0.5, 0.2418, 0], ["Al", "4c", 0.2535, 0.2535, 0.375], ["O", "8d", 0.0036, 0.2579, 0.7477], ["O", "8d", 0.2579, 0.4927, 0.9932]], "relaxed_in": "r²SCAN", "starting_structure": "a calculated one from the Open Quantum Materials Database"}, "values": {"mean_charges_e": {"Mg": 1.75, "Ga": 2.0, "Al": 2.56, "O": -1.58}, "charges_of_unlike_sites_e": {"O1": -1.61, "O2": -1.54}, "mean_basin_volumes_Å3": {"Mg": 4.3, "Ga": 6.8, "Al": 3.7, "O": 13.3}}, "ground_state": {"method": "r²SCAN", "program": "our DFT code", "energy_above_hull_meV_per_atom": 55, "magnetic_order": "none"}, "notes_on_the_results": {"notes": ["The remaining notes are on the crystal's structure and ground state.", "The crystal lies 55 meV per atom above another structure of this formula, one from OQMD in space group P4_122 too but with its atoms arranged differently."]}, "run_times": {"this_property": ["Our DFT code, r²SCAN single point with Bader charges (28 atoms, 150 k-points): 48 s on 4 vCPUs (AMD EPYC)."]}}